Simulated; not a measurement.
{"formula": "Ca2ScRh7As3", "space_group": "I-4m2", "property": "orbital make-up of the electronic states", "method": {"name": "r²SCAN, with Löwdin's projections of the states", "program": "our DFT code", "known_error": "In our tests on 61 crystals, our DFT code and VASP agreed within 0.05 eV on a centre and 1 point on a share nine times in ten, but another choice of orbitals often changes a share by 10 to 60% of itself, and typically moves a centre by 0.1 eV, or by 0.3 for an early metal's d and 0.7 for a metal's p."}, "notes": ["Our DFT code projects the states on free atoms' orbitals, made orthogonal by Löwdin's method, and our own script averages over energy, so counts and shares are approximate.", "A shell's centre is the mean energy of the middle 80% of its filled states, over all its element's atoms, and its marks are the means around their 10% and 90% points. Its count includes its share of the bonds, so a formally empty shell has one too.", "Energies are from the Fermi level, and states are counted down to −12 eV, or −17 for Sc 3d, As 4s and As 4p. A shell may have gaps between its marks, so its centre is a mean and needn't be a level. Weight in a distant band can pull a mark far out, and the centre too.", "Densities of states are of both spins, and are converged to about 5%, except beside narrow peaks and in dips. Those at the Fermi level are averaged over about 0.1 eV, so beside a steep edge they take in its tail.", "The rest of the states lies in shells that aren't named, such as most elements' outer s, or in no orbital, as between the atoms. Most metals' empty p shells aren't projected on, so their neighbours' counts and shares take in part of that weight.", "The empty d shell of Ca is projected on for the shares, and not for the counts.", "The d shells of Ca and Sc are wide enough to take in part of the neighbours' states, so their weight in the filled states and at the Fermi level can be too high."], "structure": {"cell": {"a": 4.058, "c": 27.305}, "sites": [["Ca", "4e", 0, 0, 0.1603], ["Sc", "2a", 0, 0, 0], ["Rh", "2b", 0, 0, 0.5], ["Rh", "4e", 0, 0, 0.2915], ["Rh", "4f", 0, 0.5, 0.0696], ["Rh", "4f", 0, 0.5, 0.5692], ["As", "2c", 0, 0.5, 0.25], ["As", "4e", 0, 0, 0.3806]], "relaxed_in": "r²SCAN", "starting_structure": "a calculated one, made by putting other elements into a structure from the Materials Project or the Crystallography Open Database and relaxing it with the learned potential PET-OMat"}, "values": {"filled_shells": {"Sc 3d": {"electrons_per_atom": 1.7, "centre_eV": -2.32, "lower_mark_eV": -4.2, "upper_mark_eV": -0.5}, "Rh 4d": {"electrons_per_atom": 8.4, "centre_eV": -2.38, "lower_mark_eV": -4.6, "upper_mark_eV": -0.8}, "As 4s": {"electrons_per_atom": 1.6, "centre_eV": -12.05, "lower_mark_eV": -12.4, "upper_mark_eV": -8.0}, "As 4p": {"electrons_per_atom": 3.7, "centre_eV": -4.28, "lower_mark_eV": -5.6, "upper_mark_eV": -1.0}}, "states_at_the_fermi_level_per_eV_per_atom": 0.73, "mean_states_per_eV_per_atom_in_ranges_from_the_fermi_level": {"−1.5 to 0 eV": 0.98, "−0.3 to 0 eV": 0.58, "0 to 0.3 eV": 0.7, "0 to 1.5 eV": 0.44}, "shares_at_the_fermi_level_percent": {"Rh 4d": 57, "As 4p": 14, "Sc 3d": 7, "Ca 3d": 5, "As 4s": 1, "the rest": 15}, "states_at_the_fermi_level_per_eV_per_atom_of_its_element": {"Ca 3d": 0.24, "Sc 3d": 0.7, "Rh 4d": 0.77, "As 4s": 0.047, "As 4p": 0.46}}, "ground_state": {"method": "r²SCAN", "program": "our DFT code", "energy_above_hull_meV_per_atom": 35, "magnetic_order": "none"}, "notes_on_the_results": {"notes": ["Within 1.5 eV of the Fermi level the density of states, per eV and atom and averaged over about 0.1 eV, is highest (1.82) at the lower end of that range. Within 1.5 eV of the Fermi level it is lowest (0.31) at +0.85 eV."]}, "run_times": {"this_property": ["Our DFT code, r²SCAN single point with density of states, 2 runs (13 atoms, 9×9×9 k-mesh, 16×16×16 k-mesh for the density of states): 1.8 to 1.9 min each on 16 vCPUs (AMD EPYC).", "Of these, the runs added for the analysis of the shells (methods run: r²SCAN) used 30 vCPU-minutes.", "Of these, the runs added for the analysis of the Fermi level (methods run: r²SCAN) used 29 vCPU-minutes.", "A calculation may also rest on runs that weren't added for it."]}}